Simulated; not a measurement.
{"formula": "RbTi2(PO4)3", "space_group": "R-3c", "property": "the elastic constants, and the bulk, shear and Young's moduli, in a hybrid", "method": {"name": "small strains in a hybrid, starting from the crystal as relaxed in B3LYP", "program": "dft", "run_in": "B3LYP", "as_run": ["The DFT code strained the relaxed crystal in B3LYP. Its stresses are corrected for a coarse k-mesh by runs of r²SCAN."], "in_general": "The crystal is strained slightly along each independent direction, in the hybrid that relaxed it and its own magnetic order. Each cell's atoms are relaxed on a coarse k-mesh, and r²SCAN's change of stress on a fine one corrects for that, except in a magnetic or correlated insulator, or where a strain nearly closes r²SCAN's gap. The moduli are Hill's means at 0 K. The DFT code relaxes the crystal and each strained cell's atoms, and gives the stresses. Our own scripts combine them and fit the constants."}, "notes": ["The DFT code strained the relaxed crystal in B3LYP. Its stresses are corrected for a coarse k-mesh by runs of r²SCAN."], "structure": {"cell": {"a": 8.401, "c": 23.642}, "sites": [["Rb", "6b", 0, 0, 0], ["Ti", "12c", 0, 0, 0.151], ["P", "18e", 0.2808, 0, 0.25], ["O", "36f", 0.0304, 0.2004, 0.8987], ["O", "36f", 0.0601, 0.21, 0.1991]], "relaxed_in": "B3LYP", "starting_structure": "a measured one from the Crystallography Open Database"}, "values": {"bulk_modulus_in_GPa": 128, "shear_modulus_in_GPa": 63, "Young's_modulus_in_GPa": 163}, "notes_on_the_results": {"notes": ["Elastic constants in GPa (atoms relaxed under strains of about 1%, x along a and y in the plane of a and b): C₁₁ = 184, C₁₂ = 75.1, C₁₃ = 105, C₃₃ = 238, C₄₄ = 83.8, C₁₄ = −9.4.", "A polycrystal, by Hill's mean: bulk modulus 128 GPa, shear modulus 63.5 GPa, Young's modulus 163 GPa, Poisson's ratio 0.29.", "Held at B3LYP's lattice and not its own, and with its atoms relaxed, r²SCAN gives a bulk modulus of 122 GPa and a shear modulus of 61.9 GPa."]}, "run_times": {"this_calculation": ["r²SCAN relaxation in a fixed cell for the elastic constants, 5 runs (36 atoms, 50 k-points): from 15 s (7 steps) to 42 s (6 steps) on 16 vCPUs (AMD EPYC), summing to 2.1 min.", "B3LYP relaxation in a fixed cell for the elastic constants, 4 runs (36 atoms, 2×2×2 k-mesh): from 21 s to 52 s (both of those: 4 steps) on 16 vCPUs (AMD EPYC), summing to 2.0 min.", "r²SCAN single point for the elastic constants, 4 runs (36 atoms, 2×2×2 k-mesh): 19 to 21 s each on 4 vCPUs (AMD EPYC), summing to 79 s.", "r²SCAN single point for the elastic constants, 4 runs (36 atoms, 50 k-points): 7 to 8 s each on 16 vCPUs (AMD EPYC), summing to 31 s.", "Together these used 79 vCPU-minutes."]}}